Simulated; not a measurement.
{"formula": "Mg2AgAu", "space_group": "P4/mmm", "property": "electric field gradients and quadrupole couplings", "method": {"name": "r²SCAN", "program": "dft", "known_error": "These runs use's own PAW data, which differ from the ground state's."}, "notes": ["The gradients are for atoms at rest. Vzz is the tensor's principal value of largest size. A coupling is the size of eQVzz/h, for the isotope's tabulated quadrupole moment Q (Stone, IAEA, INDC(NDS)-0833, 2021).", "Spin–orbit coupling is left out, which can move the gradients at and beside Au. In our tests it moved some heavy elements' by next to nothing, and Bi's in Bi₂Se₃ by over half."], "caution": "Some of these results are doubtful; see the notes after them.", "values": {"sites": {"Mg": {"Vzz_1e21_V_per_m2": -0.02}, "Ag": {"Vzz_1e21_V_per_m2": -0.41, "asymmetry": 0.0}, "Au": {"Vzz_1e21_V_per_m2": -2.66, "asymmetry": 0.0, "Vzz_axis": "along c", "isotope": "197Au", "quadrupole_coupling_size_MHz": 35.1, "highest_NQR_line_MHz": 17.6}}}, "structure": {"cell": {"a": 3.312, "c": 6.477}, "sites": [["Mg", "2g", 0, 0, 0.2571], ["Ag", "1c", 0.5, 0.5, 0], ["Au", "1d", 0.5, 0.5, 0.5]], "relaxed_in": "r²SCAN", "starting_structure": "a calculated one from the Open Quantum Materials Database"}, "ground_state": {"method": "r²SCAN", "program": "dft", "energy_above_hull_meV_per_atom": 17, "magnetic_order": "none"}, "notes_on_the_results": {"notes": ["At Au, a coarser mesh of k-points changes the gradient by 7%.", "By Löwdin's projections in the DFT code, Au's d orbitals hold 9.83 electrons, and dxy + dx²−y² − (dxz + dyz)/2 − dz² is 0.00, with z along the axis of Vzz. These counts move charge from anions to cations, so they compare only between sites with like neighbours, and to about 0.03 electron. A positive imbalance makes Vzz more positive, but uneven p orbitals, which aren't counted, often outweigh it.", "The gradient at Au is less sure than the known error says. Those of linear gold(I) were 11 to 38% too small, and those of square-planar gold(III) up to 1.9 mm/s off, most of all where the measured one is near zero.", "At Mg and Ag, a coarser mesh of k-points may change the gradient by up to a quarter, or by 0.04 × 10²¹ V/m² where it is small.", "At Mg the asymmetry comes out as 0.00, and 25Mg's coupling and highest NQR line as 0.093 and 0.028 MHz. Only Vzz is given as a value, and it shows only that the gradient is near zero, since in a metal so small a one may be mostly the k-mesh's noise.", "The remaining notes are on the crystal's structure and ground state.", "The crystal lies 17 meV per atom above another structure of this formula, one from the Materials Project in space group Fm-3m."]}, "run_times": {"this_property": ["r²SCAN single point with electric field gradients (4 atoms, 13,824 k-points): 97 s on 4 vCPUs (Intel Xeon).", "r²SCAN single point with electric field gradients on a coarser k-mesh as a check (4 atoms, 5,600 k-points): 44 s on 4 vCPUs (Intel Xeon).", "r²SCAN single point (4 atoms, 2,744 k-points): 30 s on 4 vCPUs (Intel Xeon).", "Together these used 11 vCPU-minutes."]}}